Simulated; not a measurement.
{"kind": "the pinning of a ferroelectric domain wall by a point defect", "material": "Hf₀.₅Zr₀.₅O₂ (ordered, in planes that alternate along c)", "phase": "the polar orthorhombic phase (Pca2₁), with its long axis a, its polar and spacer layers of oxygen stacked along b, and its polar axis c. Its non-polar parent is taken as the cubic fluorite", "condition": "on its own relaxed lattice", "wall": "180° wall on (100), with the tetragonal pattern reversed and the polar layers in register", "domains": "B is A under the operation (a,b,−c) about a cation's site of the cubic fluorite. The tetragonal pattern is the oxygen columns' alternating shift along a.", "route": "As the wall moves, the threefold oxygens pass through the cations' plane, into the next tetrahedron along c.", "defect": "a vacancy of O, neutral", "site": "at (0.25, 0.75, 0.25) of the non-polar parent's cell. The oxygen's site has 3 cation neighbours in A and 3 in B", "method": "Plane-wave PAW DFT at 0 K, with no applied field and no zero-point energy, in our DFT code, whose builds are named with the runs below. The main method is r²SCAN+rVV10, on whose forces the structures were relaxed. The periodic cell has 192 sites and two walls, and is 42 Å long. Its vectors are held at the clean cell's, midway through a step. The defect repeats every 7.1 Å along the wall, one to 51 Å², and every energy is for that area. One wall was put at 6 places, 2.6 Å apart. At each, the defect began on its own site, wherever the switching had carried that, and its diffusion wasn't searched. Deep in a domain the defect lies 10.4 Å or more from either wall. Each time DFT relaxed it, the learned potential PET-MAD then relaxed 11 shaken copies, and DFT tried the lowest other forms that it found, and those from the wall's other places, if any. PET-MAD also relaxed up to 22 starts each time with one nearby oxygen moved by about 1 Å. DFT tried up to three low forms from those, and any like forms from the other places, short of a hop, which lowered none of the structures. The cell's second wall has a slightly higher form than the first, and fell out of it in 3 of the relaxations. Each time it was put back and the cell relaxed again, so that its fall wouldn't count as the defect's. Switching carries the defect along, and a wall that leaves it behind wasn't calculated. A wall's stated distance leaves out any slide or lean of under a fifth of a step. At its lowest place, the host's moves and any empty site count from a clean cell whose wall lies only about there, which can shift them by 0.1 Å or more. A climbing elastic band joins each place to the next. It began on the clean wall's path, and on another too where PET-MAD found a lower one from other orders of the moving rows. The values in r²SCAN, PBEsol, LDA and HSE06 are single points on the main method's structures, stretched to each one's own lattice, which tend to agree better than separate relaxations would. Our DFT code's energies are on a shifted 2×2×1 k-mesh, at a cutoff of 540 eV (510 in HSE06). Its search for lower electronic states was on for each of those points. They began as closed shells, and all of the main method's were also tested with spin.", "numerical_checks": "For 55 cases in AlN, GaN and ZnO, a cell of 1.5 or 2 times the area, with longer columns, changed 54 bindings by 0.012 eV on average (7% of their mean size, and 0.15 eV at most, though some under 0.04 eV rose by half or more), and one by 0.22 eV, or 46% (GaN's N vacancy with a charge of +3, which took another form in the wider cell). But the barrier through the defect, less the clean wall's, fell in 46 of the 47 that have one, on average by about 100% of its mean size, and in nine enough to change its sign. For three defects in PbTiO₃, at 2.25 times the area, those two changes were 27% and 87%. For six at HfO₂'s Pbca wall, at twice the area, they were 7% and 104%, and for a charged vacancy the second changed sign. At another of HfO₂'s (010) walls three bindings fell by 8 to 38%, most for a charged vacancy that had held the wall partway through a step. So barriers, and such bindings, hold only for the cell that is named. Other walls of fluorites, and the niobates, hadn't been compared so. In 16 cases VASP's bindings on the same structures differed by 4% on average. Three times as many shaken copies changed none of 15 defects in AlN, HfO₂ and PbTiO₃ by over 1 meV, but shakes can miss a lower form altogether. Only fluorites can have had such starts, and the method says if they did. ", "series": ["The 180° wall on (100), with the tetragonal pattern reversed and the polar layers in register, moving so that the threefold oxygens pass through the cations' plane, into the next tetrahedron along c, in Hf₀.₅Zr₀.₅O₂ (ordered, in planes that alternate along c), on its own relaxed lattice, with a defect at (0.25, 0.75, 0.25) of the non-polar parent's cell, in a supercell of 192 sites, changing the defect", "The 180° wall on (100), with the tetragonal pattern reversed and the polar layers in register, moving so that the threefold oxygens pass through the cations' plane, into the next tetrahedron along c, with a vacancy of O, neutral, at (0.25, 0.75, 0.25) of the non-polar parent's cell, in a supercell of 192 sites, changing the crystal"], "lab_check": "No measured wall energy, barrier or binding energy was found for HfO₂ or ZrO₂, so these values are unchecked. Of the first twelve 180° walls calculated in Hf₀.₅Zr₀.₅O₂, the main method's lowest is the one that is locally Pbca, which is the one that has been imaged (PMC8814215). That is a weak test, since earlier calculations agree. A preprint's line scans find more La at two of HfO₂'s walls than in the domains (arXiv:2603.15041), and our mark, set beforehand, was that La paired with a vacancy binds by over 0.05 eV at more than half of the walls. It does so at four of the six that were calculated, one of them by only 0.07 eV, and the other two give no binding, since the vacancy hops. That too is weak, as it tests only a sign, and our rule for telling a hop was settled after those runs.", "doubts": ["Some of these results are doubtful; see the notes after them."], "frame": "The wall lies in the xy plane, with the domain A above it and B below, and a step moves it upwards, so that B grows. From the non-polar parent, A's cations are shifted against its anions towards +x, and B's towards −x, and at a 90° wall both towards +z as well. A row is a line of atoms along x.", "meanings": "The binding energy is how far the lowest of the wall's places lies below the defect deep in the domain that it prefers. It's about zero or negative for a defect that repels the wall. It's counted from the named site, and another may be far lower even in a domain. The highest climb is the largest rise from any place to a later one as the wall passes, where steps beyond those calculated are taken to have the clean barrier.", "binding_energy_eV": {"r²SCAN+rVV10": 0.311, "r²SCAN": 0.331, "PBEsol": 0.33, "LDA": 0.331, "HSE06": 0.338}, "energy_deep_in_B_less_that_deep_in_A_eV": {"r²SCAN+rVV10": 0.0, "r²SCAN": -0.001, "PBEsol": 0.0, "LDA": 0.0, "HSE06": -0.001}, "clean_wall's_barrier_eV": {"r²SCAN+rVV10": 0.112, "r²SCAN": 0.105, "PBEsol": 0.116, "LDA": 0.138, "HSE06": 0.106}, "highest_climb_to_pass_the_defect_upwards_and_downwards_eV": {"r²SCAN+rVV10": [0.455, 0.424], "r²SCAN": [0.467, 0.437], "PBEsol": [0.464, 0.446], "LDA": [0.487, 0.469], "HSE06": [0.47, 0.444]}, "agreement": "The methods agree on the sign of the defect's binding energy to the wall, and span 8% of the largest value. The methods agree on the sign of the highest climb to pass the defect, in the harder direction, less the clean wall's barrier, and span 6% of the largest value.", "as_the_wall_passes": {"states": ["defect deep in A", "wall 5.2 Å below the defect", "top of band 1", "wall 2.6 Å below the defect", "top of band 2", "wall 0.1 Å above the defect", "top of band 3", "wall 5.3 Å above the defect", "top of band 4", "wall 7.9 Å above the defect", "defect deep in B"], "energies_eV": {"r²SCAN+rVV10": [0.0, -0.002, 0.088, -0.027, 0.095, -0.312, 0.144, 0.046, 0.132, 0.018, 0.0], "r²SCAN": [0.0, -0.002, 0.076, -0.028, 0.083, -0.332, 0.135, 0.048, 0.125, 0.018, -0.001], "PBEsol": [0.0, -0.003, 0.081, -0.037, 0.096, -0.33, 0.134, 0.045, 0.133, 0.016, 0.0], "LDA": [0.0, -0.003, 0.104, -0.04, 0.119, -0.331, 0.156, 0.046, 0.155, 0.016, 0.0], "HSE06": [0.0, -0.004, 0.066, -0.038, 0.08, -0.338, 0.132, 0.046, 0.123, 0.018, -0.001]}}, "in_r²SCAN+rVV10": {"clean_wall_energy_mJ_per_m2": 250, "single_domain": {"lattice_Å": {"a": 5.251, "b": 5.039, "c": 5.063}, "change_of_polarisation_as_the_wall_passes_by_Berry_phases_µC_per_cm2": 134.4}, "deep_in_A": {"a vacancy of O": {"distances_of_the_nearest_counter_ions_from_the_empty_site_Å": [2.03, 2.15, 2.17, 3.2]}, "furthest_move_of_a_host_atom": "O, by 0.09 Å"}, "deep_in_B": {"a vacancy of O": {"distances_of_the_nearest_counter_ions_from_the_empty_site_Å": [2.03, 2.15, 2.17, 3.19]}, "furthest_move_of_a_host_atom": "O, by 0.09 Å"}, "at_the_lowest_of_the_wall's_places": {"a vacancy of O": {"distances_of_the_nearest_counter_ions_from_the_empty_site_Å": [2.04, 2.05, 2.39, 2.98]}, "furthest_move_of_a_host_atom": "O, by 0.21 Å"}}, "from_the_last_filled_level_to_the_first_empty_one_on_the_k-mesh_deep_in_A_deep_in_B_and_at_the_lowest_place_eV": {"r²SCAN+rVV10": [1.57, 1.57, 1.39], "HSE06": [2.14, 2.14, 1.95], "with_the_walls_and_no_defect": {"r²SCAN+rVV10": 4.36, "HSE06": 5.48}}, "structure_in_r²SCAN+rVV10": {"about": "The atoms within 3.9 Å of the defect at the lowest of the wall's places, in Å from it.", "atoms": ["Hf -0.138 -0.864 -1.841", "Hf -0.358 1.878 0.750", "O 1.811 0.020 -1.407", "Zr 2.190 -0.860 0.441", "O 0.325 0.845 2.404", "O -1.502 -2.128 -0.748", "O 1.014 -2.413 -0.702", "O 0.949 -1.780 1.848", "O -2.306 0.979 1.155", "O 1.002 2.593 -0.708", "O -0.732 0.887 -2.640", "Zr -2.835 -0.837 0.397", "O -1.563 -1.837 1.956", "O 2.773 0.947 1.142", "Hf -0.323 -3.191 0.747", "O -1.510 2.983 -0.744", "O -3.087 -0.038 -1.508", "Hf -0.318 -0.858 3.356", "Zr 2.355 1.828 -2.189", "O 0.955 3.266 1.842", "O 1.105 -1.811 -3.265"]}, "notes_on_the_results": {"doubts": ["At 1 of its places the flat wall was no minimum, and all or part of it moved with no barrier."]}, "run_times": ["r²SCAN+rVV10 relaxation of the unit cell in our DFT code, with starts or steps proposed by the learned potential PET-MAD, and its Berry phases (12 atoms): 55 s on 8 vCPUs (AMD EPYC).", "r²SCAN+rVV10 relaxations and elastic bands of a clean wall in our DFT code, with starts or steps proposed by the learned potential PET-MAD and a rough term for long-range fields (96 atoms): 1,049 s on 16 vCPUs (AMD EPYC).", "r²SCAN+rVV10 single points in our DFT code, with a search for lower electronic states, 3 runs (96 to 192 atoms): 514 to 7,265 s each on 16 vCPUs (AMD EPYC, Intel Xeon).", "r²SCAN+rVV10 relaxations and elastic bands of the clean wall in the defect's cell, in our DFT code, with starts or steps proposed by the learned potential PET-MAD (192 atoms): 2,527 s on 32 vCPUs (AMD EPYC).", "r²SCAN+rVV10 relaxations of the defect with the wall at one place, in our DFT code, with starts or steps proposed by the learned potential PET-MAD, 11 runs (191 atoms): 143 to 1,427 s each on 16 vCPUs (AMD EPYC, Intel Xeon).", "r²SCAN+rVV10 relaxations in our DFT code, where the defect's forms at the wall's places differed, from each other's (191 atoms): 1,577 s on 16 vCPUs (AMD EPYC).", "a search by the learned potential PET-MAD for forms of the defect with one anion moved far, and r²SCAN+rVV10 relaxations in our DFT code of any low ones, 8 runs (191 atoms): 324 to 1,646 s each on 16 vCPUs (AMD EPYC, Intel Xeon).", "r²SCAN+rVV10 elastic bands of one step of the wall, in our DFT code, with starts or steps proposed by the learned potential PET-MAD, 4 runs (191 atoms): 1,374 to 5,441 s each on 16 vCPUs (AMD EPYC, Intel Xeon, Intel Xeon 6975P-C).", "r²SCAN relaxation of the unit cell in our DFT code, with starts or steps proposed by the learned potential PET-MAD, and its Berry phases (12 atoms): 61 s on 8 vCPUs (AMD EPYC).", "r²SCAN single points in our DFT code, with a search for lower electronic states, 2 runs (191 to 192 atoms): 1,567 to 1,744 s each on 16 vCPUs (AMD EPYC).", "PBEsol relaxation of the unit cell in our DFT code, with starts or steps proposed by the learned potential PET-MAD, and its Berry phases (12 atoms): 62 s on 8 vCPUs (AMD EPYC).", "PBEsol single points in our DFT code, with a search for lower electronic states, 2 runs (191 to 192 atoms): 370 to 472 s each on 16 vCPUs (AMD EPYC, Intel Xeon).", "LDA relaxation of the unit cell in our DFT code, with starts or steps proposed by the learned potential PET-MAD, and its Berry phases (12 atoms): 55 s on 8 vCPUs (AMD EPYC).", "LDA single points in our DFT code, with a search for lower electronic states, 2 runs (191 to 192 atoms): 451 to 613 s each on 16 vCPUs (AMD EPYC, Intel Xeon).", "HSE06 relaxation of the unit cell in our DFT code, with starts or steps proposed by the learned potential PET-MAD (12 atoms): 60 s on 8 vCPUs (AMD EPYC).", "HSE06 single points in our DFT code, with a search for lower electronic states (192 atoms): 3,895 s on 32 vCPUs (AMD EPYC).", "HSE06 single points in our DFT code, with a search for lower electronic states (191 atoms): 269 s on one H100."]}